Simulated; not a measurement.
{"formula": "CoW2Cl10", "space_group": "Cc", "property": "magnetic ground state among collinear orders", "method": {"name": "r²SCAN+U+rVV10 (U = 2.3 eV on Co and 3 eV on W)", "program": "dft", "known_error": "On oxides and halides with a U in our tests, it told rightly whether a magnet has a net moment or is an antiferromagnet in 158 of 184, missed measured ordered moments by 0.3 μB on average, and gave an order to 10 of 11 that really have none. Its competing phases and elements may have used one too. Put on one zero, their energies agreed within 0.13 meV per atom in nine of ten, but about one magnetic run in fifty ended in another state."}, "notes": ["The moments are spins alone, and a site's is that within a sphere whose radius is about 0.4 of its atom's shortest bond. That holds only a third to three quarters of a 4d or 5d ion's spin.", "A label such as W1 counts that element's sites, in the structure's order.", "The values with spin–orbit coupling rest on a further run, with no atom moved and the spins started along c. All the others leave it out.", "The magnetic orders were compared without spin–orbit coupling, which is strong on W, and can change which is lowest.", "With a U, an order of the d orbitals can distort a crystal far more than it really does."], "caution": "Some of these results are doubtful; see the notes after them.", "values": {"magnetic_order": "ferrimagnetic", "kind_of_order_is_decided_in_this_method": false, "net_moment_μB_per_formula_unit": 1.0, "magnetisation_T": 0.037, "site_moments_μB": {"Co": -2.63, "W1": 0.67, "W2": 1.85, "Cl6": -0.04, "Cl5": -0.04}, "with_spin_orbit": {"sizes_of_spin_moments_μB": {"Co": 2.62, "W": {"from": 0.66, "to": 1.82}}, "net_spin_moment_μB_per_formula_unit": 0.94}, "without_it_on_the_same_k_points": {"sizes_of_spin_moments_μB": {"Co": 2.63, "W": {"from": 0.67, "to": 1.85}}, "net_spin_moment_μB_per_formula_unit": 1.0}, "list_of_orders": [{"order": "the ground state's order (spins opposed in all of the Co–W2 pairs at 3.47 Å, all at 3.49 Å, none of the W1–W2 pairs at 3.67 Å and all of the Co–W2 pairs at 6.06 Å)", "energy_meV_per_magnetic_atom": -11.6}, {"order": "spins opposed in all of the Co–W2 pairs at 3.47 Å, all at 3.49 Å, none of the W1–W2 pairs at 3.67 Å and none of the Co–W2 pairs at 6.06 Å", "energy_meV_per_magnetic_atom": -11.2}, {"order": "spins opposed in all of the Co–W2 pairs at 3.47 Å, none at 3.49 Å, half of the W1–W2 pairs at 3.67 Å and none of the Co–W2 pairs at 6.06 Å", "energy_meV_per_magnetic_atom": -8.5}, {"order": "parallel spins", "energy_meV_per_magnetic_atom": 0}]}, "structure": {"cell": {"a": 6.169, "b": 17.815, "c": 11.764, "beta": 101.45}, "sites": [["Co", "4a", 0, 0.0404, 0], ["W", "4a", 0.0034, 0.2452, 0.0012], ["W", "4a", 0.0045, 0.4516, 0.0019], ["Cl", "4a", 0.1123, 0.1524, 0.8833], ["Cl", "4a", 0.1165, 0.3452, 0.8838], ["Cl", "4a", 0.1359, 0.0466, 0.3784], ["Cl", "4a", 0.1365, 0.4533, 0.3837], ["Cl", "4a", 0.1605, 0.2486, 0.388], ["Cl", "4a", 0.3468, 0.2506, 0.1142], ["Cl", "4a", 0.3669, 0.045, 0.1197], ["Cl", "4a", 0.3739, 0.4533, 0.1253], ["Cl", "4a", 0.3921, 0.1549, 0.6192], ["Cl", "4a", 0.3931, 0.3473, 0.619]], "relaxed_in": "r²SCAN+U+rVV10 (U = 2.3 eV on Co and 3 eV on W)", "starting_structure": "a calculated one from the Materials Project"}, "ground_state": {"method": "r²SCAN+U+rVV10", "program": "dft", "energy_above_hull_meV_per_atom": 18}, "notes_on_the_results": {"notes": ["By their coarse meshes of k-points, the list's energies can be several meV off.", "The crystal's relaxation moved far from the starting structure.", "The crystal's structure is within 0.1 Å of space group C2/c.", "The crystal's relaxation began in space group C2/c with 26 atoms in the primitive cell, and didn't keep that symmetry.", "The magnetic order is undecided, since the lowest states are too close to rank with confidence. One of them has opposed spins and no net moment, and the values are for another. Spins are opposed in all of the Co–W2 pairs at 3.45 Å and in all at 3.49 Å.", "This is the lowest state found from 30 collinear starts. The list's distances and energies, per Co or W atom, are from rougher runs with fewer k-points, on the structure to which parallel spins first relaxed. With the two compared states relaxed and with the full k-points, this state lies 5.5 meV per Co or W atom below the state that parallel spins led to. The list leaves out further states, from −8.4 up.", "The electrons with a U may settle in several states, and this is the lowest that a search found in this cell. The orbitals with a U have less symmetry than the starting structure, and the atoms were free to follow.", "A U works against bonds between atoms of Mo or W, and favours moments in their place. In our tests the U stretched the Mo–Mo pairs of four halides 0.6 to 0.7 Å beyond their measured lengths, which r²SCAN alone missed by 0.2 to 0.3. It stretched two other crystals' by 0.2, and left several as they were. In this crystal, atoms of Mo or W have moments, and their polyhedra share edges or faces. Not all such neighbours really bond. But if these do, their moments, their couplings and the gap may be false, and a form with shorter bonds may be more stable.", "The gap in r²SCAN+U+rVV10 may be too narrow, but a U on Mo or W can also open a gap in a crystal that is really a metal."]}}